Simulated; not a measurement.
{"formula": "Ti3PdC", "space_group": "C2/m", "property": "electric field gradients and quadrupole couplings", "method": {"name": "r²SCAN", "program": "our DFT code", "known_error": "In our tests on 74 crystals, none a known magnet or with a U, 83 quadrupole couplings lay typically 10% from the measured ones, but small ones can be far off, and in four salts with nearly degenerate d orbitals Fe's Mössbauer splittings were mostly 1.6 to 3 times too large."}, "notes": ["The gradients are for atoms at rest. Vzz is the tensor's principal value of largest size. A coupling is the size of eQVzz/h, for the isotope's tabulated quadrupole moment Q (Stone, IAEA, INDC(NDS)-0833, 2021). A site's number counts its element's sites in the structure's order.", "The gradient at Pd is what is left of large parts that cancel. In our repeats of gradients over 0.3 × 10²¹ V/m² that passed our other checks, our DFT code's and VASP's sizes differed by over a quarter at 3 of 36 sites of Pd and 12 of 55 of Pt.", "The gradients are those of the magnetic state, whose order, uneven filling of the orbitals or slight distortion can give a site a gradient or an asymmetry that the structure's symmetry forbids. Where it makes a site's atoms differ, the largest is given. An NQR line leaves out the hyperfine field of that order, which would split it."], "caution": "Some of these results are doubtful; see the notes after them.", "values": {"sites": {"Ti1": {"Vzz_1e21_V_per_m2": 6.35, "asymmetry": 0.36, "Vzz_axis": "along b", "isotope": "49Ti", "quadrupole_coupling_size_MHz": 37.9, "highest_NQR_line_MHz": 8.02}, "Ti2": {"Vzz_1e21_V_per_m2": -7.07, "asymmetry": 0.0, "Vzz_axis": "towards a neighbouring C", "isotope": "49Ti", "quadrupole_coupling_size_MHz": 42.2, "highest_NQR_line_MHz": 9.04}, "Ti3": {"Vzz_1e21_V_per_m2": -7.32, "asymmetry": 0.97, "Vzz_axis": "along b (towards a neighbouring C)", "isotope": "49Ti", "quadrupole_coupling_size_MHz": 43.7, "highest_NQR_line_MHz": 8.43}, "Pd": {"Vzz_1e21_V_per_m2": -4.89, "asymmetry": 0.41, "isotope": "105Pd", "quadrupole_coupling_size_MHz": 78.1, "highest_NQR_line_MHz": 22.7}, "C": {"Vzz_1e21_V_per_m2": -0.48, "asymmetry": 0.86}}}, "structure": {"cell": {"a": 9.767, "b": 4.248, "c": 7.451, "beta": 114.28}, "sites": [["Ti", "4i", 0.1096, 0, 0.1967], ["Ti", "4i", 0.1402, 0, 0.6585], ["Ti", "4i", 0.3615, 0, 0.0716], ["Pd", "4i", 0.3724, 0, 0.5544], ["C", "4i", 0.1216, 0, 0.9245]], "relaxed_in": "r²SCAN", "starting_structure": "a calculated one from the Alexandria database"}, "ground_state": {"method": "r²SCAN", "program": "our DFT code", "energy_above_hull_meV_per_atom": 58, "magnetic_order": "ferromagnetic", "kind_of_order_is_decided_in_this_method": false}, "notes_on_the_results": {"notes": ["At Pd and C, a coarser mesh of k-points may change the gradient by up to a quarter, or by 0.04 × 10²¹ V/m² where it is small.", "Where the asymmetry is near 1, Vzz's sign and axis say little.", "The remaining notes are on the crystal's structure and ground state.", "The magnetic order is undecided, since the lowest states are too close to rank with confidence. DFT often gives a metal weak moments that the real one lacks, so this one's may not be real."]}, "run_times": {"this_property": ["Our DFT code, r²SCAN single point with electric field gradients, 2 runs (10 atoms, spin-polarised): 2.1 min (1,470 k-points) and 3.5 min (2,916 k-points) on 16 vCPUs (Intel Xeon)."]}}